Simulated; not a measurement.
{"formula": "NbTe4", "space_group": "P4/ncc", "property": "surface energy and work function", "of": {"face": "(1 1 0)", "termination": "2 Te, with Te at 0.11 Å beneath it as cut"}, "method": {"name": "r²SCAN+rVV10 on a slab", "program": "dft", "known_error": "In our r²SCAN tests, work functions were 0.2 eV too low on average and up to 0.7 (37 faces of 16 crystals), and five elements' mean surface energies within 21% of measurement; compounds' are untested."}, "notes": ["The surface stress is rough: in our test on one face of a metal, it went from 0.8 to 1.9 N/m with the mesh and the thickness.", "The cut breaks 4.4 Te–Te (2.92 to 2.97 Å) bonds per nm², for the two new faces together.", "The slab is bare and stoichiometric. A learned potential (PET-OMat) chose its cut and starting positions, from which r²SCAN+rVV10 relaxed it. A reconstruction may have been missed, and no other thickness was tried.", "The values leave out spin–orbit coupling."], "caution": "Some of these results are doubtful; see the notes after them.", "values": {"surface_energy_J_per_m2": 0.28, "work_function_eV": 4.67, "tensile_surface_stress_averaged_over_directions_N_per_m": -0.2, "outer_atoms_move_out_from_slab_middle_A": {"Te": 0.01}}, "structure": {"origin_choice": 2, "cell": {"a": 9.265, "c": 20.74}, "sites": [["Nb", "4c", 0.25, 0.25, 0.069], ["Nb", "4c", 0.25, 0.25, 0.2638], ["Nb", "4c", 0.25, 0.25, 0.4155], ["Te", "16g", 0.0062, 0.1653, 0.3354], ["Te", "16g", 0.011, 0.1569, 0.9969], ["Te", "16g", 0.0342, 0.1529, 0.6662]], "relaxed_in": "r²SCAN+rVV10", "starting_structure": "a calculated one from the Open Quantum Materials Database", "slab": {"atoms": 120, "thickness_A": 13.1, "surface_cell": {"a": 13.1, "b": 20.74, "gamma": 90.0}}}, "ground_state": {"method": "r²SCAN+rVV10", "program": "dft", "energy_above_hull_meV_per_atom": 0, "magnetic_order": "none"}, "notes_on_the_results": {"notes": ["The atoms of so soft a crystal can stay where the learned potential left them, with forces under the limit, so the outer atoms' moves are unsure."]}, "run_times": {"this_property": ["The learned potential PET-OMat, first guess at the structure, which DFT may not use (60 atoms): 8 s on 4 vCPUs (Intel Xeon).", "The learned potential PET-OMat, screening and relaxations of candidate slabs, 6 runs: from 10 s (at most 112 atoms) to 5.6 min (at most 129 atoms, 7 faces) on 16 vCPUs, summing to 11 min.", "r²SCAN+rVV10 relaxation in a fixed cell (120 atoms, 6 k-points, cell with vacuum, 7 steps): 5.0 min on 16 vCPUs (AMD EPYC).", "r²SCAN+rVV10 relaxation in a fixed cell, 2 runs (120 atoms, 8 k-points, cell with vacuum): 14 s (6 steps) and 16 s (7 steps) on one H100 GPU.", "r²SCAN+rVV10 single point, 5 runs: from 5 s (60 atoms, 150 k-points) to 12 s (120 atoms, 18 k-points, cell with vacuum) on one H100 GPU, summing to 38 s.", "r²SCAN+rVV10 single point (120 atoms, 18 k-points, cell with vacuum): 5.2 min on 16 vCPUs (AMD EPYC).", "r²SCAN+rVV10 relaxation in a fixed cell (120 atoms, 8 k-points, cell with vacuum, 6 steps): 5.3 min on 16 vCPUs (AMD EPYC).", "r²SCAN+rVV10 single point (120 atoms, 18 k-points, cell with vacuum): 4.5 min on 16 vCPUs (AMD EPYC).", "Together these used 8.4 vCPU-hours and 67 s of an H100.", "These runs were for 4 cuts of its faces together."]}}